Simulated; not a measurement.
{"formula": "Na2Ti2As2O", "space_group": "I4/mmm", "property": "relaxed structure and ground state", "method": {"name": "AM05", "program": "VASP 6.6.1", "in_general": "The crystal is relaxed with density functional theory in VASP, a plane-wave PAW code, using AM05, a GGA functional, with spin. DFT starts from a learned potential's guess (PET-MAD or PET-OMat) where that lies near the starting structure, and from the starting structure too where the guess goes far. A few collinear magnetic orders are tried wherever a moment survives, and the relaxation keeps the starting symmetry unless such an order lowers it. All this is at 0 K, for perfectly ordered crystals, without zero-point energy, spin–orbit coupling, a Hubbard U or long-range dispersion forces. VASP gives the energies, forces and stresses, and our own optimiser moves the atoms and the cell, with the stress corrected for the finite cutoff."}, "structure": {"cell": {"a": 4.024, "c": 15.305}, "sites": [["Na", "4e", 0, 0, 0.1815], ["Ti", "4c", 0, 0.5, 0], ["As", "4e", 0, 0, 0.3833], ["O", "2a", 0, 0, 0]], "relaxed_in": "AM05", "starting_structure": "a calculated one from the Materials Project", "before_relaxation": {"space_group": "I4/mmm", "cell": {"a": 4.07, "c": 15.477}, "sites": [["Na", "4e", 0, 0, 0.182], ["Ti", "4c", 0, 0.5, 0], ["As", "4e", 0, 0, 0.3825], ["O", "2a", 0, 0, 0]]}}, "values": {"volume_Å3_per_atom": 17.7, "density_g_per_cm3": 4.12, "band_gap_eV": 0.0, "magnetic_order": "none"}, "notes_on_the_results": {"notes": ["Relaxed Na₂Ti₂As₂O: space group I4/mmm, 7 atoms in the primitive cell, 17.70 Å³ per atom, 4.12 g/cm³", "Neighbours: Na has 1 O at 2.78 Å and 5 As (4 at 3.01 and 1 at 3.09 Å) [NaOAs₅ octahedron, angles 71 to 109°]. Ti has 2 O at 2.01 Å (180° apart), 4 As at 2.69 Å and 4 Ti at 2.85 Å [TiO₂As₄ octahedron, angles 83 to 97°]. As has 4 Ti at 2.69 Å and 5 Na (4 at 3.01 and 1 at 3.09 Å). O has 4 Ti at 2.01 Å and 2 Na at 2.78 Å. The shortest Na–Ti distance is 3.43 Å and Na–Na 3.54 Å.", "Elemental O couldn't be calculated in AM05, so there is no formation energy.", "Magnetism: no moments survive from a start with parallel spins.", "Band gap (AM05): none, so it is a metal. The density of states at the Fermi level, averaged over about 0.1 eV, is 0.54 per eV per atom."]}, "run_times": {"this_calculation": ["The learned potential PET-MAD, first guess at the structure, which DFT may not use (7 atoms): 23 s on 4 vCPUs (AMD EPYC).", "VASP, AM05 single point, 2 runs (7 atoms): 36 s (75 k-points, spin-polarised, light settings) and 50 s (400 k-points) on 16 vCPUs (AMD EPYC).", "The learned potential PET-OMat, finite-difference Hessian to precondition DFT's relaxation (7 atoms): 10 s on 4 vCPUs (AMD EPYC).", "VASP, AM05 relaxation (7 atoms, 243 k-points, 4 steps): 1.9 min on 16 vCPUs (AMD EPYC).", "VASP, AM05 single point with band energies (7 atoms, 400 k-points, bands at 111 k-points): 85 s on 16 vCPUs (AMD EPYC).", "Together these used 79 vCPU-minutes."]}}